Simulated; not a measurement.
{"formula": "Mg4Ga3", "space_group": "P6_3/m", "property": "Bader charges", "method": {"name": "r²SCAN, with Bader's analysis of the density", "program": "our DFT code", "known_error": "In our tests on over 100 crystals, our DFT code's and VASP's mean charges of an element differed by 0.01 e in the median, and by about 0.3 e at most, in perchlorates, where our DFT code's match a calculation with all the electrons."}, "notes": ["Sites are numbered by element in the order of the structure's list, and are given only where an element's atoms differ by 0.05 e or more.", "A Bader charge is not an oxidation state: in a salt it's usually smaller, and in an alloy it also counts how the atoms share the space.", "Our own script averages the atoms' charges, and gives any maximum of the density on a bond between two like atoms of a non-metal or metalloid to those atoms.", "Electrons between the atoms, as in an electride, count as an atom's unless the density has a maximum there."], "caution": "The crystal's structure or ground state is in some doubt; see the notes after the results.", "values": {"mean_charges_e": {"Mg": 1.33, "Ga": -1.78}, "charges_of_unlike_sites_e": {"Mg1": 1.48, "Mg2": 1.29}, "mean_basin_volumes_Å3": {"Mg": 8.6, "Ga": 33.8}}, "structure": {"cell": {"a": 8.045, "c": 4.849}, "sites": [["Mg", "2c", "1/3", "2/3", 0.25], ["Mg", "6h", 0.0208, 0.2391, 0.25], ["Ga", "6h", 0.4693, 0.3832, 0.25]], "relaxed_in": "r²SCAN", "starting_structure": "a calculated one from the Open Quantum Materials Database"}, "ground_state": {"method": "r²SCAN", "program": "our DFT code", "energy_above_hull_meV_per_atom": 99, "magnetic_order": "none"}, "notes_on_the_results": {"notes": ["The remaining notes are on the crystal's structure and ground state.", "Another structure of this formula, one from Alexandria in space group P-3, lies 60 meV per atom below the crystal."]}, "run_times": {"this_property": ["Our DFT code, r²SCAN single point with Bader charges (14 atoms, 490 k-points): 20 s on 16 vCPUs (Intel Xeon)."]}}